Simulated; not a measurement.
{"formula": "TiMn2As4", "space_group": "C2/m", "property": "Bader charges", "method": {"name": "r²SCAN, with Bader's analysis of the density", "program": "our DFT code", "known_error": "In our tests on over 100 crystals, our DFT code's and VASP's mean charges of an element differed by 0.01 e in the median, and by about 0.3 e at most, in perchlorates, where our DFT code's match a calculation with all the electrons."}, "notes": ["Sites are numbered by element in the order of the structure's list, and are given only where an element's atoms differ by 0.05 e or more.", "A Bader charge is not an oxidation state: in a salt it's usually smaller, and in an alloy it also counts how the atoms share the space.", "Our own script averages the atoms' charges, and gives any maximum of the density on a bond between two like atoms of a non-metal or metalloid to those atoms.", "Electrons between the atoms, as in an electride, count as an atom's unless the density has a maximum there.", "The remaining notes are on the crystal's structure and ground state.", "r²SCAN can give a metal moments that are too large, or that the real one lacks, and can choose the wrong order."], "structure": {"cell": {"a": 12.918, "b": 3.548, "c": 6.216, "beta": 114.17}, "sites": [["Ti", "2a", 0, 0, 0], ["Mn", "4i", 0.2476, 0, 0.2823], ["As", "4i", 0.1527, 0, 0.8328], ["As", "4i", 0.389, 0, 0.6941]], "relaxed_in": "r²SCAN", "starting_structure": "a calculated one from the Alexandria database"}, "values": {"mean_charges_e": {"Ti": 1.47, "Mn": 0.79, "As": -0.76}, "charges_of_unlike_sites_e": {"As1": -0.57, "As2": -0.96}, "mean_basin_volumes_Å3": {"Ti": 10.2, "Mn": 11.2, "As": 24.3}}, "ground_state": {"method": "r²SCAN", "program": "our DFT code", "energy_above_hull_meV_per_atom": 99, "magnetic_order": "antiferromagnetic"}, "run_times": {"this_property": ["Our DFT code, r²SCAN single point with Bader charges (14 atoms, 384 k-points, spin-polarised): 37 s on 16 vCPUs (AMD EPYC)."]}}